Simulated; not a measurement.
{"material": "amorphous In₇₁Ga₁₉Si₁₀ oxide", "nominal_atomic_percent": {"Ga": 7.45, "In": 27.84, "O": 60.78, "Si": 3.92}, "how_its_cells_were_made": "The learned potential PET-MAD-S 1.6 cooled 6 melts of about 100 atoms (starting temperature 3000 to 3600 K) at 65 to 80 K/ps, with its pressure corrected to DFT's, to 45% of their starting temperature, and then to 300 K in a few ps. VASP, in r²SCAN+rVV10 without spin, then relaxed each glass's atoms and volume at 0 K. Springs kept the hot anions from pairing. So fast a quench leaves more disorder than a real glass has, and the composition may really crystallise or unmix.", "cell": "Number 3 of 6. One cell's values scatter about the glass's.", "atoms_in_the_cell": {"Ga": 7, "In": 29, "O": 62, "Si": 4}, "structure": {"method": "A learned potential's quench, last relaxed in r²SCAN+rVV10 by our DFT code.", "cubic_cell_side_angstrom": 10.938, "positions_angstrom": {"Ga": [[5.23, 7.73, 0.76], [0.0, 10.2, 7.36], [7.01, 7.58, 4.05], [7.35, 5.89, 1.48], [1.71, 7.94, 8.69], [8.17, 0.56, 8.36], [10.76, 8.63, 0.11]], "In": [[9.87, 3.79, 2.11], [8.84, 3.73, 7.77], [3.3, 3.09, 4.98], [1.77, 6.52, 4.6], [10.79, 3.92, 5.23], [0.8, 1.13, 2.93], [6.06, 10.36, 2.26], [9.76, 6.79, 6.86], [10.04, 6.93, 2.75], [7.24, 4.39, 5.05], [2.82, 10.05, 0.35], [5.6, 2.77, 7.78], [7.96, 8.32, 9.95], [4.71, 4.66, 10.4], [2.01, 6.06, 0.81], [5.77, 0.35, 10.11], [3.47, 0.28, 7.79], [4.85, 5.83, 6.84], [5.71, 0.58, 5.49], [9.02, 0.64, 0.91], [1.82, 5.04, 7.9], [8.81, 0.73, 4.6], [3.8, 2.1, 2.03], [10.13, 5.46, 10.21], [6.76, 2.59, 2.63], [3.69, 9.56, 3.9], [7.2, 8.76, 6.86], [4.54, 5.55, 3.4], [1.45, 2.61, 0.03]], "O": [[0.3, 8.38, 7.5], [3.91, 9.05, 1.78], [1.42, 0.64, 7.34], [3.96, 4.46, 8.36], [9.03, 4.82, 5.96], [0.59, 7.58, 1.42], [10.33, 2.41, 6.87], [2.19, 0.88, 1.27], [7.08, 2.2, 4.72], [7.8, 0.53, 2.68], [1.7, 10.33, 4.01], [10.88, 5.13, 3.49], [5.26, 7.89, 7.0], [4.87, 3.46, 3.33], [8.45, 3.97, 9.8], [6.08, 9.47, 0.34], [10.14, 2.32, 3.92], [0.67, 5.76, 6.12], [10.44, 10.36, 5.58], [10.71, 1.9, 1.18], [4.17, 10.03, 6.07], [5.92, 9.08, 3.92], [6.44, 4.48, 6.99], [6.47, 4.32, 0.69], [3.5, 5.13, 5.28], [8.24, 2.69, 1.11], [5.58, 1.31, 1.2], [5.9, 2.92, 9.82], [0.57, 4.46, 0.58], [7.74, 1.3, 10.18], [3.66, 0.36, 9.92], [8.1, 7.43, 2.58], [4.62, 0.53, 3.59], [7.66, 2.08, 7.5], [8.36, 7.79, 5.36], [5.49, 0.68, 8.05], [4.28, 1.95, 6.3], [1.49, 6.31, 9.6], [9.91, 0.12, 8.54], [10.43, 5.07, 8.23], [2.68, 6.15, 2.78], [6.03, 6.14, 4.84], [2.15, 2.61, 3.38], [9.87, 7.48, 9.98], [6.76, 6.91, 10.85], [3.94, 6.57, 0.02], [2.94, 9.2, 7.99], [7.79, 4.45, 3.06], [2.97, 6.92, 7.39], [3.14, 8.01, 5.17], [7.55, 10.66, 5.96], [8.1, 7.29, 8.03], [1.34, 9.18, 10.16], [1.69, 3.23, 6.45], [9.26, 9.66, 0.35], [7.26, 9.89, 8.73], [9.19, 5.57, 1.15], [10.28, 10.45, 3.09], [5.73, 6.7, 2.24], [1.25, 2.83, 8.92], [3.25, 3.59, 0.56], [0.22, 8.05, 4.24]], "Si": [[0.21, 9.67, 4.25], [0.88, 2.19, 7.47], [3.71, 8.43, 6.71], [7.36, 3.12, 10.67]]}}, "density": {"method": "The volume that VASP's r²SCAN+rVV10 gave after the learned potential's quench.", "known_error": "It was 4% from the measured density (root mean square) in 45 oxide glasses and dense films.", "g_per_cm3": 6.25}, "thermal_conductivity": {"method": "Calculated by the harmonic theory of Allen and Feldman, in r²SCAN+rVV10 without spin, by our plane-wave PAW DFT code. That relaxed the cell's atoms again at its volume, to 0.003 eV/Å, and found its force constants by perturbation theory, at 500 eV and Γ. They were interpolated to 4×4×4 wavevectors, with the long-ranged forces of the Born charges. A mode's diffusivity sums its couplings to the others by the heat flux, and we gave that sum's delta function a Gaussian's standard deviation of 1 meV, which is four spacings of the lower half of the modes. The modes have Bose–Einstein statistics, and the structure is frozen at every temperature. Anharmonicity, the long free paths of sound waves, any electrons' heat and a film's interfaces are left out.", "known_error": "It usually reads low, and it failed its check on films. For about 55 bulk oxide glasses at room temperature, it gave a median 0.8 of the measured value, and 0.65 to 1.1 for eight in ten. About a quarter of those were measured as diffusivities, which we multiplied by our own heat capacities. For 19 oxide and nitride films the median was 0.8 too, but that range was 0.5 to 1.6, and it predicted the changes between one laboratory's films no better than assuming none. In–Zn and In–Ga–Zn oxides read 0.45 to 0.75, and no oxide of Hf or Zr could be checked. Other temperatures are nearly unchecked, and the cold values can be much lower still, as Si₃N₄'s was at 100 K.", "at_300_k_w_per_m_k": 0.749, "along_x_y_and_z_at_300_k_w_per_m_k": [0.772, 0.742, 0.733], "by_temperature_w_per_m_k": {"100 K": 0.415, "150 K": 0.548, "200 K": 0.641, "250 K": 0.705, "300 K": 0.749, "400 K": 0.802, "500 K": 0.831, "600 K": 0.848}}, "dielectric_response": {"method": "Perturbation theory in r²SCAN+rVV10 by our DFT code, on a shifted 2×2×2 mesh, with the ions' part from the harmonic modes at Γ. One soft mode can dominate that part in a cell.", "known_error": "These weren't themselves checked against measurements. In 356 oxide cells both constants were a median 2% above those of a method in VASP, whose static constant erred by about 25% against measured oxides. That one was 1.6 to 1.8 times too high for five of nine films with much La or Zr, and only 0.4 to 0.6 of the four highest measured constants, those of Nb₂O₅, SrTa₂O₆, LaLuO₃ and a bismuth borate.", "electronic_dielectric_constant": 4.1, "static_dielectric_constant": 13.6, "mean_born_charges_e": {"Ga": 3.01, "In": 3.25, "O": -2.08, "Si": 3.45}}, "run_times": ["r²SCAN+rVV10 relaxation, perturbation theory with a field and Allen–Feldman sums in our DFT code (102 atoms): 702 s on 16 vCPUs (AMD EPYC)."]}